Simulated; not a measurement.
{"material": "amorphous Al₀.₇Y₀.₃O₀.₉₁N₀.₃₉ on 4H-SiC", "family": "amorphous insulators on GaN and silicon carbide", "design": {"channel": "4H-SiC", "host": "Al", "guest": "Y", "share": 0.3, "nitrogen": 0.3}, "what": "one cell of amorphous Al₀.₇Y₀.₃O₀.₉₁N₀.₃₉", "formula": "Al37Y16N21O48", "method": "Quenched from the melt with the learned potential PET-MAD, which also gave the vibrations, and relaxed with its cell in r²SCAN (our DFT code). The gap with vibrations is from one snapshot, so its difference from the gap at rest is noisy. A gap is at Γ. It passes over one filled level for every 20 anions, and up to as many empty ones that are spread over fewer than ten atoms. The optical permittivity is from r²SCAN in VASP.", "check_against_measurements": {"summary": "Barriers for holes were compared with 18 photoemission values from three groups, mostly of simple oxides on GaN. A change of insulator within one group's values was 0.63 eV off, against 1.03 eV for predicting no change, but among the metal oxides alone it was hardly better than predicting no change. Barriers for electrons failed the same check (1.6 eV off, no better than no change), and oxynitrides, the interface's own dipole and the other properties are unchecked.", "properties": {"barrier for holes": {"bar": "missed, with an error in a change of 0.63 eV, where 0.5 was allowed and predicting no change gives 1.03", "least_change_taken_as_resolved": "0.65 eV"}}, "failed": {"barrier for electrons": "an error in a change of 1.63 eV, against a bar of 0.50 and 1.60 for predicting no change"}}, "known_limit": "Against 12 measured cases on GaN and SiC, ten of this method's conduction edges were within about 0.8 eV, as often high as low. MgO's was about 3 eV too low, and that of an oxide of Al and Ti 1.5 eV too high. So a change in the barrier for electrons between insulators was no better than predicting none.", "caveats": ["By our own rule, a cell is partly crystallised if its cations' strongest Bragg peak is over half a perfect crystal's. Glassy ones have 0.15 to 0.4 of it, and some lie between.", "The hybrid's gaps of these glasses can miss those of real films by about 2 eV either way. Silica's is 9.9 eV against a measured 8.9 (Afanas'ev and Stesmans, 2000), and MgO's barriers on GaN are 2.3 eV for holes and 0.1 for electrons, against a measured 1.2 and 2.8 (Supardan and colleagues, 2019)."], "quench_ps": 13.8, "partly_crystallised": false, "gap_ev": {"r2scan": 3.403, "hse06": 4.242, "dielectric_dependent_pbe0": 5.156, "dielectric_dependent_pbe0_with_vibrations": 5.095}, "cations": {"Al": {"anions_around": 4.216, "median_bond_angstrom": 1.837}, "Y": {"anions_around": 6.562, "median_bond_angstrom": 2.344}}, "largest_force_left_ev_angstrom": 0.041, "structure_from_learned_potential": {"lattice_angstrom": [[11.517, 0.0, 0.0], [0.0, 11.517, 0.0], [0.0, 0.0, 11.517]], "sites_fractional": [["Y", 0.5971, 0.9652, 0.3523], ["O", 0.2328, 0.0437, 0.1251], ["N", 0.1771, 0.008, 0.453], ["O", 0.5775, 0.174, 0.7206], ["Al", 0.6314, 0.9702, 0.0753], ["O", 0.8225, 0.411, 0.3136], ["O", 0.9224, 0.3868, 0.7164], ["Al", 0.5837, 0.2484, 0.4698], ["Al", 0.8207, 0.1494, 0.4772], ["Y", 0.0037, 0.7734, 0.7844], ["Y", 0.651, 0.666, 0.0613], ["O", 0.4784, 0.9343, 0.0494], ["O", 0.1309, 0.6114, 0.0663], ["Al", 0.2898, 0.3149, 0.2508], ["O", 0.3133, 0.723, 0.1222], ["Al", 0.7187, 0.4156, 0.4267], ["N", 0.725, 0.7844, 0.918], ["Y", 0.4096, 0.1226, 0.1151], ["N", 0.5366, 0.7528, 0.1907], ["Al", 0.7766, 0.6499, 0.8493], ["O", 0.624, 0.4154, 0.7141], ["N", 0.3117, 0.0587, 0.6709], ["O", 0.9024, 0.1814, 0.8426], ["Al", 0.8069, 0.5074, 0.1946], ["O", 0.0465, 0.0731, 0.6897], ["N", 0.7365, 0.2828, 0.5135], ["Al", 0.4308, 0.6201, 0.194], ["O", 0.3122, 0.3821, 0.4011], ["O", 0.4675, 0.3098, 0.5553], ["N", 0.5655, 0.9109, 0.6596], ["Al", 0.6274, 0.0527, 0.6194], ["Al", 0.2963, 0.8932, 0.4033], ["O", 0.4206, 0.3579, 0.8193], ["O", 0.226, 0.286, 0.5895], ["Al", 0.2435, 0.6752, 0.9847], ["Al", 0.1693, 0.9984, 0.6192], ["O", 0.3728, 0.1913, 0.2896], ["N", 0.3677, 0.8327, 0.5328], ["Al", 0.8524, 0.7948, 0.2168], ["O", 0.1601, 0.8579, 0.6982], ["Y", 0.3178, 0.666, 0.6869], ["Y", 0.5751, 0.4149, 0.9296], ["N", 0.7911, 0.9176, 0.1232], ["Y", 0.0213, 0.4074, 0.313], ["Al", 0.1327, 0.6823, 0.2047], ["N", 0.9422, 0.9498, 0.8723], ["Al", 0.5407, 0.4283, 0.1713], ["O", 0.1686, 0.798, 0.9311], ["Al", 0.9845, 0.4982, 0.7955], ["O", 0.1453, 0.564, 0.2985], ["Al", 0.5784, 0.1345, 0.872], ["Al", 0.006, 0.5389, 0.0117], ["O", 0.4919, 0.5444, 0.063], ["O", 0.4267, 0.1314, 0.9033], ["O", 0.5618, 0.5504, 0.2772], ["N", 0.0099, 0.0195, 0.2487], ["Al", 0.2159, 0.4181, 0.5132], ["Al", 0.1501, 0.1779, 0.126], ["O", 0.2036, 0.7759, 0.338], ["O", 0.2925, 0.5879, 0.8727], ["O", 0.8245, 0.1665, 0.1078], ["N", 0.0549, 0.4251, 0.4994], ["O", 0.2635, 0.2807, 0.084], ["O", 0.3751, 0.8389, 0.7904], ["Al", 0.0629, 0.5764, 0.5506], ["Y", 0.568, 0.7843, 0.8006], ["O", 0.7069, 0.5438, 0.507], ["N", 0.133, 0.2503, 0.2715], ["O", 0.9899, 0.6869, 0.4751], ["Y", 0.6839, 0.241, 0.211], ["Y", 0.8081, 0.7369, 0.5201], ["O", 0.9119, 0.8582, 0.6397], ["Al", 0.4182, 0.8475, 0.1605], ["Al", 0.2953, 0.1261, 0.8157], ["Al", 0.5196, 0.7756, 0.5451], ["N", 0.5786, 0.3547, 0.3467], ["O", 0.6481, 0.5768, 0.8858], ["O", 0.9466, 0.4858, 0.139], ["N", 0.547, 0.094, 0.4831], ["Y", 0.0439, 0.2691, 0.6202], ["O", 0.5926, 0.07, 0.1863], ["O", 0.8494, 0.8508, 0.3609], ["Al", 0.0505, 0.1163, 0.8642], ["Al", 0.9026, 0.9984, 0.7073], ["O", 0.3863, 0.4377, 0.2129], ["Al", 0.0785, 0.1186, 0.3547], ["Al", 0.6287, 0.6881, 0.3074], ["O", 0.9741, 0.1728, 0.4603], ["N", 0.5106, 0.6544, 0.6549], ["O", 0.6848, 0.2578, 0.9007], ["Y", 0.343, 0.1721, 0.4834], ["O", 0.0128, 0.779, 0.1941], ["N", 0.9188, 0.6078, 0.8963], ["N", 0.6878, 0.0366, 0.9378], ["O", 0.773, 0.0976, 0.3341], ["N", 0.2288, 0.577, 0.5423], ["O", 0.3958, 0.9283, 0.2901], ["O", 0.1964, 0.0224, 0.8836], ["N", 0.7692, 0.6595, 0.2208], ["Al", 0.244, 0.6347, 0.3985], ["Al", 0.4058, 0.9325, 0.6546], ["Al", 0.8049, 0.9152, 0.9499], ["Al", 0.4445, 0.4601, 0.3612], ["N", 0.7896, 0.0792, 0.6248], ["O", 0.5332, 0.2914, 0.0939], ["O", 0.0496, 0.1347, 0.0196], ["O", 0.7529, 0.6587, 0.698], ["N", 0.6284, 0.7808, 0.4337], ["O", 0.073, 0.442, 0.9103], ["O", 0.3824, 0.6121, 0.3482], ["Al", 0.2366, 0.8892, 0.8291], ["Al", 0.8592, 0.0466, 0.2091], ["O", 0.0492, 0.6003, 0.7013], ["Y", 0.0812, 0.9491, 0.0663], ["Al", 0.7992, 0.1612, 0.9561], ["Y", 0.7707, 0.2742, 0.7133], ["Al", 0.6399, 0.5588, 0.6476], ["Al", 0.503, 0.3179, 0.6988], ["Y", 0.0315, 0.8648, 0.3876], ["Y", 0.2523, 0.3835, 0.9163], ["O", 0.6936, 0.4432, 0.1123], ["O", 0.1765, 0.2296, 0.8261]]}, "structure_after_r2scan": {"lattice_angstrom": [[11.487, -0.047, -0.156], [-0.047, 11.552, 0.032], [-0.156, 0.032, 11.452]], "sites_fractional": [["Y", 0.598, 0.9659, 0.3521], ["O", 0.2313, 0.0419, 0.1267], ["N", 0.1777, 0.0074, 0.4525], ["O", 0.5769, 0.1749, 0.7199], ["Al", 0.6314, 0.9732, 0.074], ["O", 0.8238, 0.4122, 0.3159], ["O", 0.9243, 0.3877, 0.7141], ["Al", 0.5835, 0.2479, 0.4656], ["Al", 0.8211, 0.1497, 0.4779], ["Y", 0.0036, 0.7721, 0.7846], ["Y", 0.6499, 0.6663, 0.062], ["O", 0.4789, 0.9339, 0.0477], ["O", 0.1287, 0.6147, 0.0688], ["Al", 0.2898, 0.3147, 0.2504], ["O", 0.317, 0.7238, 0.12], ["Al", 0.7186, 0.4154, 0.4259], ["N", 0.7284, 0.7822, 0.9178], ["Y", 0.4082, 0.1228, 0.1153], ["N", 0.538, 0.7528, 0.1909], ["Al", 0.7774, 0.6481, 0.8501], ["O", 0.6245, 0.4163, 0.714], ["N", 0.3118, 0.0581, 0.672], ["O", 0.9029, 0.1812, 0.8415], ["Al", 0.8075, 0.5085, 0.1965], ["O", 0.0463, 0.0717, 0.6901], ["N", 0.7376, 0.2823, 0.5121], ["Al", 0.4313, 0.6205, 0.1928], ["O", 0.3122, 0.3834, 0.3997], ["O", 0.4705, 0.3103, 0.5508], ["N", 0.5641, 0.912, 0.6601], ["Al", 0.626, 0.0533, 0.6195], ["Al", 0.2959, 0.8939, 0.4008], ["O", 0.4194, 0.3576, 0.8146], ["O", 0.2293, 0.2855, 0.5894], ["Al", 0.2411, 0.6755, 0.9863], ["Al", 0.1677, 0.998, 0.6194], ["O", 0.3742, 0.1922, 0.2898], ["N", 0.3651, 0.8324, 0.533], ["Al", 0.8499, 0.7958, 0.2173], ["O", 0.1593, 0.8583, 0.6979], ["Y", 0.3166, 0.6675, 0.6885], ["Y", 0.5753, 0.4146, 0.9299], ["N", 0.7883, 0.9178, 0.1232], ["Y", 0.0223, 0.4044, 0.3141], ["Al", 0.1253, 0.6823, 0.208], ["N", 0.9422, 0.9495, 0.8738], ["Al", 0.539, 0.4279, 0.1725], ["O", 0.1677, 0.799, 0.9311], ["Al", 0.9874, 0.4992, 0.7942], ["O", 0.1432, 0.5639, 0.3004], ["Al", 0.5786, 0.1362, 0.872], ["Al", 0.0066, 0.5365, 0.012], ["O", 0.4905, 0.5442, 0.0619], ["O", 0.4278, 0.1342, 0.9045], ["O", 0.5614, 0.5506, 0.2781], ["N", 0.0092, 0.0188, 0.2487], ["Al", 0.2186, 0.4173, 0.5128], ["Al", 0.1491, 0.1753, 0.1286], ["O", 0.2023, 0.7753, 0.3348], ["O", 0.2893, 0.5882, 0.8753], ["O", 0.8255, 0.1657, 0.1087], ["N", 0.0569, 0.4239, 0.5008], ["O", 0.2611, 0.2787, 0.0849], ["O", 0.3755, 0.8405, 0.7931], ["Al", 0.0659, 0.5751, 0.5507], ["Y", 0.5681, 0.7862, 0.8019], ["O", 0.7014, 0.5431, 0.505], ["N", 0.1343, 0.2481, 0.2736], ["O", 0.9913, 0.6862, 0.4759], ["Y", 0.6857, 0.2435, 0.2079], ["Y", 0.809, 0.7347, 0.5201], ["O", 0.9113, 0.8588, 0.6386], ["Al", 0.4197, 0.847, 0.1587], ["Al", 0.2951, 0.1278, 0.8154], ["Al", 0.5186, 0.778, 0.5464], ["N", 0.579, 0.3541, 0.3424], ["O", 0.6497, 0.5755, 0.8879], ["O", 0.9448, 0.4862, 0.1389], ["N", 0.5457, 0.094, 0.4808], ["Y", 0.0469, 0.2692, 0.6234], ["O", 0.5931, 0.0724, 0.1837], ["O", 0.8482, 0.8517, 0.3611], ["Al", 0.052, 0.1162, 0.8634], ["Al", 0.9018, 0.9974, 0.7072], ["O", 0.3846, 0.4377, 0.2112], ["Al", 0.0774, 0.1176, 0.356], ["Al", 0.6288, 0.688, 0.3098], ["O", 0.9752, 0.1715, 0.4615], ["N", 0.51, 0.6554, 0.6562], ["O", 0.6865, 0.2579, 0.9031], ["Y", 0.3424, 0.1713, 0.4825], ["O", 0.0077, 0.779, 0.1937], ["N", 0.9215, 0.6062, 0.894], ["N", 0.6882, 0.0359, 0.9353], ["O", 0.7732, 0.0978, 0.3342], ["N", 0.2317, 0.5756, 0.5423], ["O", 0.3959, 0.927, 0.2884], ["O", 0.1971, 0.0235, 0.8829], ["N", 0.7695, 0.6589, 0.2251], ["Al", 0.2469, 0.6353, 0.3986], ["Al", 0.4041, 0.9321, 0.6558], ["Al", 0.8038, 0.9153, 0.9495], ["Al", 0.4453, 0.4607, 0.3606], ["N", 0.7886, 0.0792, 0.6241], ["O", 0.5302, 0.293, 0.0922], ["O", 0.0489, 0.1343, 0.0186], ["O", 0.7556, 0.6551, 0.6975], ["N", 0.6275, 0.7826, 0.436], ["O", 0.0749, 0.441, 0.9129], ["O", 0.3833, 0.6113, 0.3474], ["Al", 0.2376, 0.8903, 0.8308], ["Al", 0.8573, 0.0455, 0.2107], ["O", 0.0556, 0.6006, 0.7022], ["Y", 0.0777, 0.9485, 0.0658], ["Al", 0.8022, 0.1604, 0.9557], ["Y", 0.7713, 0.2761, 0.713], ["Al", 0.6381, 0.5593, 0.6464], ["Al", 0.5033, 0.3183, 0.6964], ["Y", 0.031, 0.8641, 0.389], ["Y", 0.2548, 0.3838, 0.9175], ["O", 0.6921, 0.4435, 0.1141], ["O", 0.1755, 0.2305, 0.8242]]}, "run_times": ["r²SCAN and HSE06 on the channel's crystal in our DFT code (8 atoms): 8 s on 16 vCPUs (Intel Xeon).", "melt, quench and vibrations of the glass with PET-MAD, 6 runs (122 atoms): 3,334 to 5,099 s each on 4 vCPUs (AMD EPYC).", "r²SCAN relaxation of the glass in our DFT code, 6 runs (122 atoms): 118 to 398 s each on 16 vCPUs (AMD EPYC, Intel Xeon).", "levels of the glass in our DFT code, once with HSE06 and twice with dielectric-dependent PBE0, 6 runs (122 atoms): 185 to 794 s each on 16 vCPUs (AMD EPYC, Intel Xeon).", "melt and quench of the insulator on the channel with PET-MAD, 10 runs (294 atoms): 912 to 1,778 s each on 16 vCPUs (AMD EPYC, Intel Xeon).", "r²SCAN relaxation of the stack in our DFT code, 10 runs (390 atoms): 151 to 631 s each on 16 vCPUs (AMD EPYC, Intel Xeon)."]}